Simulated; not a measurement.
{"material": "amorphous Ge₂₅Sb₁₈Se₅₇", "nominal_atomic_percent": {"Ge": 25.0, "Sb": 18.0, "Se": 57.0}, "how_its_cells_were_made": "A learned potential (a NEP) cooled 6 melts of about 100 atoms (starting temperature 1200 K) at 0.7 K/ps, under 0.3 GPa, and another, PET-MAD, annealed them. VASP, in r²SCAN+rVV10 without spin, then relaxed each glass's atoms and volume at 0 K. The melts were cooled under a load, which was chosen to bring six trial glasses near their measured densities. So fast a quench leaves more disorder than a real glass has, and the composition may really crystallise or unmix.", "cell": "Number 2 of 6. One cell's values scatter about the glass's.", "atoms_in_the_cell": {"Ge": 25, "Sb": 18, "Se": 57}, "structure": {"method": "A learned potential's quench, last relaxed in r²SCAN+rVV10 by our DFT code.", "cubic_cell_side_angstrom": 14.316, "positions_angstrom": {"Ge": [[6.01, 4.45, 9.37], [12.87, 12.68, 9.16], [11.79, 6.04, 10.36], [4.74, 11.56, 10.47], [6.9, 10.16, 12.55], [8.84, 2.76, 12.8], [13.07, 6.23, 13.71], [0.36, 11.22, 2.4], [14.08, 0.31, 10.49], [6.66, 11.56, 8.78], [12.67, 1.71, 4.35], [11.81, 3.61, 10.97], [7.45, 7.86, 3.17], [13.97, 5.51, 4.93], [11.8, 6.69, 7.97], [12.9, 13.16, 6.73], [5.36, 0.51, 8.37], [10.82, 4.51, 4.45], [10.37, 11.65, 4.25], [1.67, 10.55, 5.63], [1.57, 14.06, 4.6], [0.46, 4.58, 9.5], [5.05, 0.62, 5.23], [2.63, 6.25, 7.24], [3.6, 3.57, 9.77]], "Sb": [[12.71, 10.06, 13.62], [12.21, 3.62, 13.65], [1.24, 12.78, 14.26], [7.0, 4.35, 3.84], [6.01, 10.4, 5.23], [5.19, 13.81, 11.99], [8.63, 7.13, 8.63], [4.93, 7.93, 9.15], [3.58, 3.49, 1.82], [6.51, 5.07, 0.09], [3.26, 1.87, 13.78], [8.69, 0.26, 4.67], [0.69, 3.82, 1.7], [8.19, 10.91, 1.5], [10.14, 13.87, 11.93], [1.32, 10.15, 10.75], [10.62, 10.05, 10.53], [2.59, 7.93, 3.2]], "Se": [[13.57, 7.11, 11.53], [9.72, 2.5, 10.58], [3.03, 1.64, 4.49], [10.48, 12.31, 9.22], [10.12, 13.49, 2.78], [7.48, 8.39, 5.62], [7.91, 9.92, 10.32], [9.92, 9.65, 3.04], [0.7, 1.93, 14.12], [10.57, 8.78, 7.8], [1.5, 10.21, 0.37], [3.55, 1.08, 9.76], [1.35, 12.65, 11.67], [9.99, 5.29, 7.28], [7.84, 8.8, 14.24], [11.69, 7.92, 0.42], [13.93, 6.91, 6.9], [12.56, 0.24, 12.44], [14.06, 0.18, 3.13], [10.32, 11.3, 12.98], [9.66, 6.87, 11.04], [8.69, 12.2, 5.86], [6.79, 2.99, 1.64], [3.78, 13.56, 0.12], [13.6, 10.36, 9.15], [13.94, 3.24, 5.69], [11.47, 0.67, 6.18], [9.84, 4.64, 13.84], [1.92, 3.93, 11.38], [2.45, 7.35, 9.55], [3.96, 5.14, 14.11], [6.0, 6.39, 10.92], [4.65, 9.66, 11.99], [0.92, 6.1, 0.39], [13.09, 2.57, 9.29], [5.86, 10.15, 2.63], [6.35, 14.21, 3.42], [5.48, 6.27, 3.02], [5.21, 5.91, 7.4], [6.12, 2.13, 6.79], [12.52, 11.28, 5.24], [7.12, 12.42, 13.18], [2.85, 12.14, 4.03], [9.3, 0.85, 14.11], [3.63, 8.88, 5.49], [12.49, 11.65, 1.25], [6.55, 3.24, 12.48], [4.51, 13.23, 6.81], [2.19, 3.8, 7.78], [2.9, 11.23, 9.0], [9.08, 5.65, 3.07], [7.16, 13.93, 9.66], [1.94, 5.57, 4.2], [11.16, 2.57, 2.81], [0.84, 13.95, 6.83], [0.35, 9.08, 3.86], [12.38, 6.18, 3.41]]}}, "density": {"method": "The volume that VASP's r²SCAN+rVV10 gave after the learned potential's quench.", "known_error": "It was about 4% under the measured density in 32 chalcogenide glasses and films.", "g_per_cm3": 4.82}, "thermal_conductivity": {"method": "Calculated by the harmonic theory of Allen and Feldman, in r²SCAN+rVV10 without spin, by our plane-wave PAW DFT code. That relaxed the cell's atoms again at its volume, to 0.003 eV/Å, and found its force constants by perturbation theory, at 300 eV and Γ. They were interpolated to 4×4×4 wavevectors, with the long-ranged forces of the Born charges. A mode's diffusivity sums its couplings to the others by the heat flux, and we gave that sum's delta function a Gaussian's standard deviation of 0.38 meV, which is four spacings of the lower half of the modes. The modes have Bose–Einstein statistics, and the structure is frozen at every temperature. Anharmonicity, the long free paths of sound waves, any electrons' heat and a film's interfaces are left out.", "known_error": "It usually reads low, and it failed its check on changes. For about 35 chalcogenide glasses and films at room temperature, it gave a median of about 0.75 of the measured value, and 0.6 to 1.15 for eight in ten. Most bulk selenides read about 0.7, as did Ge₂Sb₂Te₅, the best-measured film, while one laboratory's films and two Te-rich glasses mostly read high. It followed the changes among bulk Ge–Ga–Se glasses, but among like tellurides it did worse than assuming none. Other temperatures are unchecked, and many such glasses soften or crystallise below 600 K.", "at_300_k_w_per_m_k": 0.164, "along_x_y_and_z_at_300_k_w_per_m_k": [0.183, 0.165, 0.144], "by_temperature_w_per_m_k": {"100 K": 0.148, "150 K": 0.157, "200 K": 0.161, "250 K": 0.163, "300 K": 0.164, "400 K": 0.165, "500 K": 0.166, "600 K": 0.166}}, "dielectric_response": {"method": "Perturbation theory in r²SCAN+rVV10 by our DFT code, on one shifted k-point, with the ions' part from the harmonic modes at Γ. One soft mode can dominate that part in a cell.", "known_error": "These weren't checked against measurements, and defect levels in a quenched cell's gap can inflate them. In 99 chalcogenide cells the electronic constant was a median 6% above that of a method in VASP, and the static one 9%. In this cell, the program warned that the k-points may be too few for this response.", "electronic_dielectric_constant": 9.35, "static_dielectric_constant": 18.4, "mean_born_charges_e": {"Ge": 2.16, "Sb": 2.69, "Se": -1.8}}, "run_times": ["r²SCAN+rVV10 relaxation, perturbation theory with a field and Allen–Feldman sums in our DFT code (100 atoms): 1,089 s on 16 vCPUs (AMD EPYC)."]}